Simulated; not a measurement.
{"formula": "LaCu2Al9", "space_group": "I4_1/amd", "property": "Bader charges", "method": {"name": "r²SCAN, with Bader's analysis of the density", "program": "our DFT code", "known_error": "In our tests on over 100 crystals, our DFT code's and VASP's mean charges of an element differed by 0.01 e in the median, and by about 0.3 e at most, in perchlorates, where our DFT code's match a calculation with all the electrons."}, "notes": ["Sites are numbered by element in the order of the structure's list, and are given only where an element's atoms differ by 0.05 e or more.", "A Bader charge is not an oxidation state: in a salt it's usually smaller, and in an alloy it also counts how the atoms share the space.", "Our own script averages the atoms' charges, and gives any maximum of the density on a bond between two like atoms of a non-metal or metalloid to those atoms.", "Electrons between the atoms, as in an electride, count as an atom's unless the density has a maximum there."], "values": {"mean_charges_e": {"La": 1.33, "Cu": -1.74, "Al": 0.24}, "charges_of_unlike_sites_e": {"Al1": 0.39, "Al2": 0.22}, "mean_basin_volumes_Å3": {"La": 22.9, "Cu": 20.4, "Al": 15.3}}, "structure": {"origin_choice": 2, "cell": {"a": 10.693, "c": 7.058}, "sites": [["La", "4a", 0, 0.75, 0.125], ["Cu", "8d", 0, 0, 0.5], ["Al", "4b", 0, 0.25, 0.375], ["Al", "32i", 0.1234, 0.0491, 0.1857]], "relaxed_in": "r²SCAN", "starting_structure": "a calculated one from the Alexandria database"}, "ground_state": {"method": "r²SCAN", "program": "our DFT code", "energy_above_hull_meV_per_atom": 49, "magnetic_order": "none"}, "run_times": {"this_property": ["Our DFT code, r²SCAN single point with Bader charges (24 atoms, 256 k-points): 23 s on 16 vCPUs (AMD EPYC)."]}}